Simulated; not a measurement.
{"formula": "Cu3VTe2Se2", "space_group": "Cmm2", "property": "surface energy and band edges", "of": {"face": "(0 0 1)", "terminations": ["Cu, with 2 Te at 1.45 Å beneath it as cut", "2 Se, with Cu2V at 1.33 Å beneath it as cut"]}, "method": {"name": "r²SCAN on a slab", "program": "dft"}, "notes": ["The cut breaks 6.0 Cu–Se (2.41 Å) bonds per nm², besides 3.0 Cu–V (2.81 Å) contacts, for the two new faces together.", "The slab's two sides differ, so its energy and stress are their means, and any pair of numbers is in the order of the terminations.", "The slab is bare and stoichiometric. A learned potential (PET-OMat) chose its cut.", "The values leave out spin–orbit coupling.", "The remaining notes are on the crystal's structure and ground state.", "r²SCAN puts Cu's and Ag's filled d levels too high, so such a compound's gap is typically 0.6 to 1.1 eV too narrow, and can close."], "caution": "Some of these results are doubtful; see the notes after them.", "structure": {"cell": {"a": 8.005, "b": 8.27, "c": 5.734}, "sites": [["Cu", "2a", 0, 0, 0], ["Cu", "4c", 0.25, 0.25, 0.4843], ["V", "2a", 0, 0, 0.4897], ["Te", "4d", 0.2613, 0, 0.7469], ["Se", "4e", 0, 0.2317, 0.2541]], "relaxed_in": "r²SCAN", "starting_structure": "a calculated one from the Materials Project", "slab": {"atoms": 32, "thickness_A": 22.9, "surface_cell": {"a": 5.75, "b": 5.75, "gamma": 91.9}}}, "values": {"mean_surface_energy_J_per_m2": null, "ionisation_energy_eV": null, "electron_affinity_eV": null}, "ground_state": {"method": "r²SCAN", "program": "dft", "energy_above_hull_meV_per_atom": 2, "magnetic_order": "none"}, "notes_on_the_results": {"notes": ["As cut, the slab has an electric field inside, from a polar cut or from charge that passes between its sides, and it wasn't relaxed. Another termination of this face needn't have one. Such a field tilts a slab's levels, and makes its energy depend on its thickness. So its figures are unreliable, and none is given as a value."], "on_the_method": {"known_error": "None applies, since it gives no value."}}, "run_times": {"this_property": ["The learned potential PET-OMat, first guess at the structure, which DFT may not use (8 atoms): 19 s on 4 vCPUs (Intel Xeon).", "The learned potential PET-OMat, screening and relaxations of candidate slabs, 4 runs (at most 128 atoms): from 40 s (1 face) to 3.2 min (12 faces) on 16 vCPUs (AMD EPYC), summing to 5.8 min.", "r²SCAN single point, 13 runs: from 14 s (48 atoms, 4 k-points, cell with vacuum) to 4.5 min (48 atoms, 49 k-points, cell with vacuum) on 16 vCPUs, summing to 23 min.", "r²SCAN single point, 10 runs: from 17 s (8 atoms, 150 k-points) to 4.0 min (8 atoms, 1,200 k-points) on 4 vCPUs, summing to 13 min.", "r²SCAN single point, 2 runs (cell with vacuum): 4 s (48 atoms, 16 k-points) and 5 s (32 atoms, 49 k-points) on one H100 GPU.", "r²SCAN relaxation in a fixed cell, 3 runs (cell with vacuum): from 2.5 min (32 atoms, 9 k-points, 5 steps) to 7.3 min (48 atoms, 9 k-points, 6 steps) on 4 vCPUs (Intel Xeon), summing to 13 min.", "r²SCAN relaxation in a fixed cell, 4 runs (cell with vacuum): from 32 s (24 atoms, 12 k-points, 5 steps) to 2.4 min (48 atoms, 25 k-points, 4 steps) on 16 vCPUs (Intel Xeon), summing to 5.9 min.", "r²SCAN single point with band energies, 3 runs (cell with vacuum): from 1.9 min (64 atoms, 16 k-points, bands at 13 k-points) to 5.5 min (48 atoms, 49 k-points, bands at 13 k-points) on 16 vCPUs, summing to 9.9 min.", "r²SCAN single point with band energies (8 atoms, 108 k-points, bands at 1 k-point): 18 s on 4 vCPUs (Intel Xeon).", "HSE06 single point with band energies (8 atoms, 108 k-points, bands at 7 k-points): 46 s on 16 vCPUs (AMD EPYC).", "HSE06 single point, 3 runs (cell with vacuum): from 83 s (48 atoms, 4 k-points) to 4.1 min (32 atoms, 9 k-points) on 16 vCPUs, summing to 7.2 min.", "Together these used 16 vCPU-hours and 9 s of an H100.", "These runs were for 6 cuts of its faces together."]}}